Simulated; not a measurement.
{"formula": "OsTe2", "space_group": "Pa-3", "property": "an insulator's quasiparticle gap, as photoemission measures it", "method": {"name": "G₀W₀, starting from the crystal as relaxed in HSE06", "program": "dft", "settings": {"start": "HSE06"}, "as_run": ["G₀W₀ from HSE06, by the DFT code, on the structure that HSE06 relaxed in the DFT code, with the screening's full dependence on frequency and without spin–orbit coupling or phonons."], "by_quantity": ["band gap, least direct gap: G₀W₀ from HSE06"], "in_general": "One step of many-body perturbation theory corrects a starting functional's band edges for screened exchange and correlation. Excitons, phonons and spin–orbit coupling, which usually lower absorption edges, are left out. Started from r²SCAN it averaged 0.1 eV above 24 simple solids' measured gaps, and started from HSE06 0.3, scattering by 0.2. Those tests extrapolated the basis, where this calculation takes the DFT code's correction for it, and their errors needn't hold where compact d or f levels form a band edge. The DFT code calculates the quasiparticle levels. Our own scripts extrapolate them in k-points, apply the DFT code's correction for the incomplete basis, interpolate the corrections onto the crystal's denser bands, and for heavy atoms may estimate spin–orbit coupling from its effect in r²SCAN."}, "notes": ["G₀W₀ from HSE06, by the DFT code, on the structure that HSE06 relaxed in the DFT code, with the screening's full dependence on frequency and without spin–orbit coupling or phonons."], "caution": "Some of these results are doubtful; see the notes after them.", "structure": {"cell": {"a": 6.398}, "sites": [["Os", "4a", 0, 0, 0], ["Te", "8c", 0.374, 0.374, 0.374]], "relaxed_in": "HSE06", "starting_structure": "a measured one from the Crystallography Open Database"}, "values": {"band_gap_by_G₀W₀_from_HSE06_in_eV": 0.51, "least_direct_gap_by_G₀W₀_from_HSE06_in_eV": 0.62, "excess_of_the_least_direct_gap_over_the_band_gap_by_G₀W₀_from_HSE06_in_eV": 0.12}, "notes_on_the_results": {"notes": ["Band gap by G₀W₀: 0.51 eV, indirect, from a point near k = (0.36, 0, 0) to Γ. The least direct gap is 0.62 eV, at Γ. Here k is in the reciprocal axes of the conventional cell.", "In HSE06, G₀W₀'s two edge states lie 0.56 eV apart. With bare exact exchange in place of HSE06's exchange and correlation they would lie 5.2 eV apart, so screening takes back 4.7 eV. The quasiparticles' weights Z are 0.78 at the top and 0.81 at the bottom.", "Convergence: 64 k-points, with the screening and the empty bands cut off at 100 eV, give an unconverged 0.12 eV between the final edge states. Extrapolating the mesh, from 16 and 64 points, changes that by +0.01 eV. The DFT code's own correction for the incomplete basis, taken from two further runs on that finer mesh, one without it and one with it and with the program's own choice of bands and screening cutoff, changes those states' separation by +0.38 eV. An edge lies between the mesh's points, where the correction is interpolated. The numerical error is about ±0.25 eV, mostly from the basis. That error's share from the basis isn't measured for this crystal, but is taken as 40% of the correction, and at least 0.25 eV.", "The compact d levels of Os converge very slowly with the basis in GW, so where they form a band edge, the gap rests on the DFT code's correction for that basis, and may be off by a few tenths of an eV. But its accuracy isn't established for Os, where the error may be larger. Spin–orbit coupling on Os and Te can narrow the gap by tenths of an eV or more where their p or d states form a band edge, above all a degenerate one. It leaves r²SCAN with little or no gap, so its effect isn't estimated."], "on_the_method": {"caveats": ["The compact d levels of Os converge very slowly with the basis in GW, so where they form a band edge, the gap rests on the DFT code's correction for that basis, and may be off by a few tenths of an eV. But its accuracy isn't established for Os, where the error may be larger.", "An edge lies between the mesh's points, where the correction is interpolated. The numerical error is about ±0.25 eV, mostly from the basis. That error's share from the basis isn't measured for this crystal, but is taken as 40% of the correction, and at least 0.25 eV."], "uncertainty_of_the_calculation": {"band gap": "0.25 eV"}}}, "run_times": {"this_calculation": ["G₀W₀@HSE06 quasiparticle energies with their ground state (12 atoms, 16 k-points, 691 bands, 100 eV screening cutoff): 1.8 min on 4 vCPUs (AMD EPYC).", "G₀W₀@HSE06 quasiparticle energies with their ground state (12 atoms, 4×4×4 k-mesh, 691 bands, 100 eV screening cutoff): 56 s on 60 vCPUs (AMD EPYC).", "G₀W₀@HSE06 quasiparticle energies without the basis correction, with their ground state (12 atoms, 4×4×4 k-mesh, 691 bands, 100 eV screening cutoff): 1.8 min on 16 vCPUs (Intel Xeon).", "G₀W₀@HSE06 quasiparticle energies with the basis correction, with their ground state (12 atoms, 4×4×4 k-mesh, 451 bands, 100 eV screening cutoff): 1.9 min on 16 vCPUs (Intel Xeon).", "r²SCAN single point with band energies, 3 runs (12 atoms, 5×5×5 k-mesh): from 6 s (bands at 6 k-points) to 17 s (bands at 36 k-points) on 4 vCPUs (AMD EPYC), summing to 29 s.", "r²SCAN single point, 2 runs (12 atoms): 5 s (32 k-points) and 8 s (128 k-points) on 4 vCPUs (AMD EPYC).", "r²SCAN+SOC single point with band energies (12 atoms, 54 k-points, with a search for the band edges over many further k-points): 8 s on 16 vCPUs (AMD EPYC).", "Together these used 2.1 vCPU-hours."]}}